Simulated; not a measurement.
{"formula": "K2Zn2MnTe4", "space_group": "C2/m", "property": "magnetic ground state among collinear orders", "method": {"name": "r²SCAN+rVV10", "program": "dft", "known_error": "On insulators without a U in our tests, it told rightly whether a magnet has a net moment or is an antiferromagnet in 124 of 135, missed measured ordered moments by 0.4 μB on average, and gave an order to 9 of 22 that really have none. Its competing phases and elements may have used any of our builds. Put on one zero, their energies agreed within 0.13 meV per atom in nine of ten, but about one magnetic run in fifty ended in another state."}, "notes": ["The moments are spins alone, and a site's is that within a sphere whose radius is about 0.4 of its atom's shortest bond.", "The values with spin–orbit coupling rest on a further run, with no atom moved and the spins started along c. All the others leave it out.", "Without a U, the gap in r²SCAN+rVV10 of a compound with moments on an open d shell can be several times too narrow."], "caution": "Some of these results are doubtful; see the notes after them.", "values": {"magnetic_order": "antiferromagnetic", "kind_of_order_is_decided_in_this_method": true, "net_moment_μB_per_formula_unit": 0.0, "site_moments_μB": {"Mn": [4.51, -4.51]}, "with_spin_orbit": {"sizes_of_spin_moments_μB": {"Mn": 4.51}}, "without_it_on_the_same_k_points": {"sizes_of_spin_moments_μB": {"Mn": 4.51}}, "list_of_orders": [{"order": "the ground state's order (spins opposed in none of the Mn–Mn pairs at 4.24 Å, all at 8.18 Å and all at 8.46 Å)", "energy_meV_per_magnetic_atom": -6.9}, {"order": "spins opposed in none of the Mn–Mn pairs at 4.24 Å, none at 8.18 Å and all at 8.46 Å", "energy_meV_per_magnetic_atom": -3.4}, {"order": "spins opposed in none of the Mn–Mn pairs at 4.24 Å, all at 8.18 Å and none at 8.46 Å", "energy_meV_per_magnetic_atom": -3.2}, {"order": "parallel spins", "energy_meV_per_magnetic_atom": 0}, {"order": "spins opposed in all of the Mn–Mn pairs at 4.24 Å, all at 8.18 Å and half at 8.46 Å", "energy_meV_per_magnetic_atom": 7.2}]}, "structure": {"cell": {"a": 16.389, "b": 4.236, "c": 8.183, "beta": 108.98}, "sites": [["K", "4i", 0.1242, 0, 0.5513], ["Zn", "4i", 0.3276, 0, 0.0214], ["Mn", "2a", 0, 0, 0], ["Te", "4i", 0.2066, 0, 0.1898], ["Te", "4i", 0.4851, 0, 0.2292]], "relaxed_in": "r²SCAN+rVV10", "starting_structure": "a calculated one from the Alexandria database"}, "ground_state": {"method": "r²SCAN+rVV10", "program": "dft", "energy_above_hull_meV_per_atom": 41}, "notes_on_the_results": {"notes": ["By their coarse meshes of k-points, the list's energies can be several meV off.", "Spins are parallel out to 4.24 Å, and opposed in all of the Mn–Mn pairs at 8.18 Å and in 2/3 at 8.47 Å.", "This is the lowest state found from six collinear starts. The list's distances and energies, per Mn, are from rougher runs with fewer k-points, on the structure relaxed from parallel spins. With the full k-points, and relaxed only where that promised a gain, this state lies 6.5 meV per Mn below parallel spins. Relaxing this order promised next to no gain, so its structure is the one to which the parallel start relaxed. The list leaves out further states, from +8.3 up."]}}